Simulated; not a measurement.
{"step": "Mo(N(CH3)2)4* + H* → Mo(N(CH3)2)3* + HN(CH3)2*", "covered_by": "H*, 8 in the cell, or 4.8 a nm²", "face": "tetragonal MoSi₂(112)", "about": "Part of a network of reactions for the thermal atomic layer deposition of MoSi2 on itself. The slab was cut from the crystal at rev-vdW-DF2's lattice (a = 3.215, c = 7.867 Å), and is 8.3 Å thick, with its lowest 57% of atoms held and Si outermost. In rev-vdW-DF2 it had the lowest surface energy of 19 endings of 9 low-index faces that aren't polar, each in its smallest cell, at chemical potentials midway between those of the film's equilibria with its two neighbouring solids. In rev-vdW-DF2's tests of this slab with Cl, CO and an adatom, a finer k-mesh than the energies' moved an energy of adsorption by up to 0.02 eV (1.8%), a wider cell (where the site was the same) by 0.03 eV (2.3%), and more held layers by 0.09 eV (7.4%), where the percentages are of those energies' mean size. Its outer atoms shift off their symmetric places, in patterns that lie within 0.02 eV a cell of one another. The film is taken to be this form of the crystal, though it may grow in another, or be amorphous.", "method": "Plane-wave PAW DFT in our DFT code. rev-vdW-DF2 made the structures and vibrations, from starts that learned potentials proposed, and r²SCAN+rVV10, optB88-vdW and RPBE are single points on those structures. optB88-vdW is close kin to rev-vdW-DF2, so their agreement shows little. RPBE has no dispersion, so it binds large fragments too weakly, to the slab and to each other. A star marks what is adsorbed. Energies are electronic, with no zero-point energy unless they say so. PET-MAD ran with D3 dispersion. The slab is Mo32Si80, with its lowest 64 atoms held, in a cell of 1.65 nm² by 27.5 Å, with a dipole correction. Its k-mesh is 2×2 shifted for structures and 2×2 shifted for energies, which are extrapolated from a Gaussian smearing of 0.2 eV. Each energy had a search for lower electronic states. rev-vdW-DF2's also tested for a magnet, and the other methods have spin only where it found one. In a bond or a structure the slab's atoms are marked (s) and the layer's (l), and z is from the slab's highest atom under the layer alone. Atoms count as bonded within 1.22 times the sum of their covalent radii plus 0.1 Å, and hollows of different stacking aren't told apart. Wavenumbers are with the slab held still, so by the reduced mass the stretch of a bond to one of its atoms is too low, by up to about half where that atom is much the lighter. The layer is held still too, so the stretch of a heavy atom's bond to one of its light atoms can be several times too low. The layer's copies are spectators, and whatever the equation names is added to them. Every structure has that same count, which stay whole on the slab but are arranged anew, and its energy is taken against the layer alone, as its own search arranged it, which needn't be the lowest way. What is added can squeeze the spectators into the rest of a small cell, which can cost more than on a wide face at this coverage. Only a metal atom that is added, bare or in a complex, may bond to spectators, and not if one of its ligands is their like. Any other bond to one counts as another species, and so as another step. Whether such a layer would form, or last at a process's temperature, isn't tested here. Each reactant and product is at its lowest found, in a cell of its own with the whole layer. But Mo(N(CH3)2)4* was sought by landing the free molecule, so a lower form may lie behind a barrier. A path may pass through such a form, and the values still count from the given one.", "the_layer_alone_in_rev-vdW-DF2": {"copies_by_their_bonds": {"H to 1 Si": 7, "H to 1 Mo and 1 Si": 1}}, "search": "The learned potential PET-MAD began 36 scans and 80 guesses with the bonds half made, and refined the lowest. Another search began from a low pose of Mo(N(CH3)2)4* that DFT had relaxed. DFT tried only the lowest few paths, and a lower one may exist. Moves between sites, of the spectators too, are taken to be faster than the step.", "known_errors": ["Against 15 barriers of small molecules on Ru, Rh, Ir and NiAl, derived from measurements (three are those of functionals that match molecular beams, one of them RPBE), the mean absolute error was 0.41 eV (46% of the mean size) in rev-vdW-DF2, 0.50 (55%) in r²SCAN+rVV10, 0.35 (39%) in optB88-vdW and 0.16 (18%) in RPBE. On average rev-vdW-DF2 put the 7 from the gas 0.56 eV (77%) too low, the 5 splittings on the surface 0.29 eV (31%) too low and the 3 recombinations 0.28 eV (22%) too high. In rev-vdW-DF2, 29 differences between them of over 0.2 eV (0.87 on average) were 58% off, and 86% had the right sign. So rev-vdW-DF2 missed our pass mark (0.2 eV and 25%, with differences under 50% off and 85% right in sign). RPBE met it. Trends between faces are barely tested. No measured case had a halogen, a precursor or a large ligand, or was on Mo or a silicide.", "In all 26 whole reactions that were checked against tabulated enthalpies (of metal halides, carbonyls and RuO₄), all four methods put the way from the gaseous precursor to the film too far uphill, by a mean 1.6 to 1.9 eV a molecule (47% to 57% of the mean size). Their spread doesn't show this error, and how it's shared among the steps is unknown.", "That check is of clean faces. Among spectators only two values were checked, water's binding among O on Ru and CO's barrier to burning among O on Rh (with 0.44 of a layer, against the measured 0.5), and the mean absolute error was 0.18 eV (20% of the mean size) in rev-vdW-DF2, 0.33 (37%) in r²SCAN+rVV10, 0.18 (21%) in optB88-vdW and 0.27 (30%) in RPBE. These are too few for a pass.", "A lower arrangement may exist. A fragment that is no step's reactant has seldom had such a start.", "Of 161 random states and tops on covered faces, a search twice as long from another seed found one lower by over 0.1 eV for 29 (18%), by 1.12 eV at most, and only a higher one for 25. It found one for 1 of the 2 that had none.", "In 14 random cases with no spin in the narrower cells, VASP's r²SCAN+rVV10 gave the saddles' heights over their two ends within 0.008 eV of this program's on average (1.0% of their mean size), and 0.04 eV at worst."], "outcome": "The top is a saddle that was converged on DFT's forces, with a negative curvature along its mode. DFT relaxations from its two sides gave the structures before and after it. Those could stop at 0.05 eV/Å, so either may be a shelf and no true minimum. It's the highest point of a path of several stages, not all of which DFT followed.", "top_above_the_reactants_eV": {"covered": {"rev-vdW-DF2": 1.52, "r²SCAN+rVV10": 1.48, "optB88-vdW": 1.52, "RPBE": 1.49, "range": "0.04 eV, 3% of their mean size (0.04 eV without RPBE)"}}, "rates": {"about": "By transition-state theory, at kT/h over the highest in free energy of the top and the two sides, with no tunnelling, diffusion or count of equivalent paths. Where two fragments meet, a constant is per site, and is to be multiplied by both coverages. The adsorbate's atoms vibrate harmonically on a rigid slab, with imaginary modes and those under 50 cm⁻¹ raised to that, which understates the entropy of what is loosely bound. They leave out the layer's own vibrations and the entropy of its arrangements. The products apart have no energy here, so no rise to them is counted.", "°C": [200, 300, 400], "forward": {"rev-vdW-DF2_zero_point_change_to_the_top_eV": -0.04, "rev-vdW-DF2_prefactor_over_the_top_at_300_°C_per_s": "8.9e+12", "log10_rate_constant_per_s": {"rev-vdW-DF2": [-2.8, 0.0, 2.0], "r²SCAN+rVV10": [-2.4, 0.3, 2.2], "optB88-vdW": [-2.8, 0.0, 1.9], "RPBE": [-2.5, 0.2, 2.1], "range": [0.4, 0.3, 0.3], "range_without_RPBE": [0.4, 0.3, 0.3]}}}, "in_rev-vdW-DF2": {"apart": {"Mo(N(CH3)2)4*": "Mo to 1 Mo and 2 Si; N to 1 Si (×2)", "H*": "H to 1 Mo and 1 Si"}, "along_the_path": {"before": {"eV_against_the_top_on_the_structures_mesh": -1.24, "parting_Mo1–N6_Å": 1.96, "forming_N6–H38_Å": 2.62, "bonded": "Mo to 1 Mo and 3 Si; N to 1 Si (×2); H to 1 Mo"}, "top": {"eV_against_the_top_on_the_structures_mesh": 0.0, "parting_Mo1–N6_Å": 2.2, "forming_N6–H38_Å": 1.49, "bonded": "Mo to 1 Mo and 3 Si; N to 1 Si (×2)"}, "after": {"eV_against_the_top_on_the_structures_mesh": -1.15, "parting_Mo1–N6_Å": 2.42, "forming_N6–H38_Å": 1.03, "bonded": "Mo to 1 Mo and 3 Si; N to 1 Si (×2)"}}, "at_the_top": {"bonds_to_the_slab_Å": {"Mo1–Si(s)": [2.77, 2.89, 3.01], "Mo1–Mo(s)": [2.78], "N24–Si(s)": [1.85], "N33–Si(s)": [1.82]}, "own_bonds_Å": {"Mo1–N6": 2.2, "C2–N6": 1.46, "N6–C7": 1.46, "Mo1–N15": 2.02, "C11–N15": 1.45, "N15–C16": 1.45, "Mo1–N24": 2.23, "C20–N24": 1.49, "N24–C25": 1.49, "Mo1–N33": 2.43, "C29–N33": 1.48, "N33–C34": 1.48, "Mo1–H38": 1.81}, "bader_charge_e": -0.71, "bader_charges_e": {"Mo1": 1.36, "C2": 0.33, "N6": -0.99, "C7": 0.34, "C11": 0.32, "N15": -1.02, "C16": 0.33, "C20": 0.3, "N24": -1.34, "C25": 0.28, "C29": 0.3, "N33": -1.36, "C34": 0.3}, "work_function_eV": {"the_layer_alone": 4.91, "with_it": 3.76}, "moment_of_the_cell_μB": 0.95, "wavenumbers_cm-1": "1241i 61 63 76 88 105 112 134 140 156 164 187 204 209 217 225 234 242 246 260 270 276 291 293 300 312 316 325 335 337 341 374 380 400 449 471 486 514 525 535 828 884 889 910 921 991 1007 1016 1023 1044 1062 1064 1067 1088 1090 1095 1096 1123 1123 1131 1135 1194 1199 1199 1201 1373 1377 1378 1379 1393 1399 1402 1404 1406 1410 1418 1422 1425 1427 1432 1436 1440 1441 1446 1450 1452 1456 1459 1465 1506 2855 2858 2861 2867 2890 2894 2897 2899 2904 2911 2916 2935 2968 2971 2977 3002 3007 3022 3044 3048 3051 3053 3054 3063", "to_the_nearest_spectators_Å": ["H3–H(l) 2.25", "H5–H(l) 2.27", "H26–H(l) 2.44"], "structure_Å": "Mo1 0.00 0.00 1.49; C2 2.49 -1.75 2.77; H3 2.90 -1.50 1.79; H4 3.15 -1.33 3.56; H5 2.52 -2.85 2.87; N6 1.13 -1.24 2.91; C7 0.53 -1.82 4.10; H8 1.12 -1.56 5.00; H9 0.52 -2.93 4.04; H10 -0.50 -1.47 4.25; C11 -1.85 2.04 2.85; H12 -2.22 2.06 1.82; H13 -1.51 3.06 3.09; H14 -2.70 1.82 3.52; N15 -0.78 1.07 3.02; C16 -0.33 1.10 4.40; H17 -0.25 2.14 4.77; H18 -1.05 0.59 5.07; H19 0.65 0.62 4.51; C20 -2.98 -0.86 2.41; H21 -3.29 0.13 2.04; H22 -2.75 -0.79 3.48; H23 -3.81 -1.56 2.25; N24 -1.78 -1.34 1.68; C25 -1.62 -2.78 2.03; H26 -2.50 -3.35 1.66; H27 -1.57 -2.88 3.12; H28 -0.72 -3.20 1.57; C29 3.00 1.34 2.42; H30 2.79 1.14 3.48; H31 3.48 0.46 1.98; H32 3.71 2.19 2.36; N33 1.74 1.67 1.72; C34 1.25 2.95 2.29; H35 1.99 3.75 2.09; H36 0.30 3.24 1.84; H37 1.13 2.85 3.37; H38 0.76 -1.64 1.52; Mo(s) 0.04 0.44 -1.25; Si(s) 0.99 -1.91 -0.44; Si(s) -1.97 -1.05 -0.14; Si(s) 1.86 1.75 -0.10; H(l) 5.13 -1.38 1.49; H(l) 1.66 -4.44 1.49; H(l) -4.65 -4.49 1.48"}}, "notes": ["Some of the clean face's values are from a cell of another width."], "doubts": ["Some of these results are doubtful; see the notes after them."], "notes_on_the_results": {"doubts": ["The clean face's top moves an atom of the slab by 0.85 Å, so it doesn't simply lie on the face as that was cut.", "Past the top the new bond has formed, but the products are still joined. DFT didn't follow the rest of the way, so the barrier may be too low."]}, "run_times": ["a search for a fragment's layers with the learned potential PET-MAD (151 atoms): 2,622 s on 16 vCPUs (AMD EPYC).", "anneals by molecular dynamics, and relaxations with a learned potential, and not DFT (120 atoms): 87 s on one shared H100.", "relaxations with a learned potential, and not DFT (120 atoms): 2 s on one shared H100.", "rev-vdW-DF2 relaxation of a slab in our DFT code, 5 runs (120 atoms): 91 to 172 s each on 16 vCPUs (AMD EPYC, Intel Xeon).", "rev-vdW-DF2 single point on a slab in our DFT code, with a search for lower electronic states, 4 runs (120 to 158 atoms): 25 to 890 s each on 16 vCPUs (AMD EPYC, Intel Xeon).", "a search for a fragment's poses with the learned potential PET-MAD (149 atoms): 2,435 s on 16 vCPUs (AMD EPYC).", "a search for a step's saddles with the learned potential PET-MAD, 3 runs (150 to 158 atoms): 4,026 to 8,186 s each on 16 vCPUs (AMD EPYC, Intel Xeon).", "a search for a fragment's poses among spectators with the learned potential PET-MAD (157 atoms): 1,037 s on 16 vCPUs (AMD EPYC).", "rev-vdW-DF2 search for a saddle and its ends in our DFT code, with the learned potential PET-MAD choosing the steps, 2 runs (158 atoms): 8,786 to 11,448 s each on 16 vCPUs (AMD EPYC, Intel Xeon).", "r²SCAN+rVV10 single point on a slab in our DFT code, with a search for lower electronic states, 2 runs (120 to 158 atoms): 76 to 394 s each on 16 vCPUs (AMD EPYC, Intel Xeon).", "optB88-vdW single point on a slab in our DFT code, with a search for lower electronic states, 2 runs (120 to 158 atoms): 56 to 241 s each on 16 vCPUs (Intel Xeon).", "RPBE single point on a slab in our DFT code, with a search for lower electronic states, 2 runs (120 to 158 atoms): 77 to 306 s each on 16 vCPUs (Intel Xeon).", "rev-vdW-DF2 force constants of an adsorbate by finite differences in our DFT code, 7 runs (158 atoms): 1,134 to 4,094 s each on 16 vCPUs (AMD EPYC, Intel Xeon)."]}